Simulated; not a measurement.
{"formula": "Nd2Ti2O5S2", "space_group": "I4/mmm", "property": "point defect", "of": {"defect": "S on O's site", "site": ["O", "2a", 0, 0, 0]}, "method": {"name": "r²SCAN supercell at one k-point, searched from several starting structures in PBEsol, relaxed in VASP, given its energies by single points in our DFT code, corrected for its size, and set against HSE06's band edges", "program": "VASP 6.6.1 for the supercells' structures, with our DFT code for their energies, our DFT code for the band edges and the permittivity, and pydefect 0.10.1 for the correction", "known_error": "This sort of defect wasn't checked systematically, but donors' levels deeper than 0.1 eV were 0.4 eV from measured ones on average, and anion vacancies' 0.6 eV; formation energies were 0.5 eV off for Schottky and Frenkel pairs, nearly all in halides, and a like calculation of neutral oxygen vacancies was 0.8 eV off. All those tests but the oxygen vacancies' had VASP's energies for the supercells, and not our DFT code's. The cells weren't relaxed again in our DFT code, which would usually change the energies only slightly."}, "notes": ["Aligned by the mean electrostatic potential, HSE06's valence-band top lies 0.37 eV below r²SCAN's, and its conduction-band bottom 0.45 eV above r²SCAN's, whose gap is 1.20 eV with the supercell's settings. The 4f electrons of Nd are held in the core, so any band edge, level or trapping that they would bring is left out. Unless it is said below, a deep level stays put while those edges move, so its depth changes by that edge's shift.", "O₂ is taken as no richer than at 1000 K and 1 bar, and all else is at 0 K.", "The remaining notes are on the crystal's structure and ground state.", "Nd is calculated as trivalent, with its 4f electrons held in the core, so their moment and levels are left out. Its PAW file is pslibrary's, regenerated with an added f projector that was set by agreement with VASP.", "The gap in r²SCAN is typically 20 to 30% too narrow, by our tests."], "caution": "Some of these results are doubtful; see the notes after them.", "structure": {"cell": {"a": 3.847, "c": 23.306}, "sites": [["Nd", "4e", 0, 0, 0.3349], ["Ti", "4e", 0, 0, 0.0769], ["O", "2a", 0, 0, 0], ["O", "8g", 0, 0.5, 0.0958], ["S", "4e", 0, 0, 0.2032]], "relaxed_in": "r²SCAN", "starting_structure": "a measured one from the Crystallography Open Database"}, "values": {"host_band_gap_eV": 2.03, "stable_charges": [2, 0], "further_charges_may_be_stable": true, "transition_levels": [{"charges": "+2/0", "above_valence_band_eV": 0.14, "below_conduction_band_eV": 1.88}], "formation_energy_with_fermi_level_at_valence_band_top_eV": {"+2": null, "0": 1.35}, "formation_energy_with_fermi_level_in_mid_gap_eV": 1.35, "growth_for_these_energies": {"favours_the_defect": "most", "chemical_potentials_from_elements_at_0_K_eV": {"S": -0.26, "O": -3.03}, "in_equilibrium_with": ["solid Nd₂S₃ from the Materials Project", "solid TiS₂ from the Materials Project"]}, "opposite_growth": {"chemical_potentials_from_elements_at_0_K_eV": {"S": 0.0, "O": -2.38}, "in_equilibrium_with": ["solid Nd₂Ti₂O₇ from the Materials Project"], "adds_to_formation_energy_eV": 0.39}}, "ground_state": {"method": "r²SCAN", "program": "our DFT code", "energy_above_hull_meV_per_atom": 0, "magnetic_order_without_4f_moments": "none"}, "notes_on_the_results": {"notes": ["Charges from +2 to −2 were calculated, in a supercell of 99 atoms whose images lie 11.5 Å apart. There, at one mean-value k-point, away from Γ, VASP relaxed 15 defect structures with PBEsol, and then, with r²SCAN, the best at each charge that the defect held. A relaxation stops, often at its first step in the second functional, once it is predicted to gain under 4 meV more in the first or 8 meV in the second, and that gain is counted. One that runs out of steps may have up to 50 meV left. The size correction (after Kumagai and Oba) uses a static permittivity of 24 to 117 by axis. Of two sites it is on the one that is lowest at a charge of 0, by 0.12 eV in PBEsol. Its other charges were started only there, and on another site its levels may differ.", "The formation energies and levels are from single points in our DFT code with r²SCAN, at the same k-point, on the structures that VASP relaxed: the perfect cell's and the defect's at charges of +2 and 0, and also as the trapped hole distorts it. The elements' energies are our DFT code's too, as the chemical potentials are. The structures, the spins and the orbitals that decide which states count are VASP's. So are r²SCAN's own gap and band edges above. Our DFT code holds the 4f electrons of Nd in the core too, with an f projector that was set by agreement with VASP.", "The level (+2/0) takes more than one electron at once, but there the charge +1 lies 0.02 eV higher with its hole self-trapped (and its self-interaction taken out), so near that a negative U isn't shown.", "At a charge of 0, it has 2 Ti at 2.16 Å, where O had 2 Ti at 1.79 Å. At a charge of +2, it has 1 O at 1.71 Å, where O had 2 Ti at 1.79 Å (of which 2 Ti are now 2.36 to 2.60 Å away), and lies 1.4 Å off the site.", "That near the valence-band top, and at so high a charge, (+2/0) may not lie in the gap at all, given the error of the correction for the cell's size.", "These further numbers aren't settled. The distortion that traps the hole costs 0.76 eV, so that its light would peak at 1.14 eV.", "With the Fermi level at the valence-band top, the formation energy is 1.23 eV at a charge of +1. By these runs that charge is never stable.", "The level (+2/0) lies inside r²SCAN's own valence band, and would leave the gap if it moved with that edge to HSE06's. An electron that might trap itself beside it wasn't sought. Only the nearest neighbours are listed, so longer bonds may be left out.", "With two or more holes, this defect may have a lower structure than the search found, since the atoms around it can then bond or move in more ways than were tried. So the values that this is likeliest to change aren't given, and the others are for the structures that were found."]}, "run_times": {"this_property": ["Our DFT code, r²SCAN single point (11 atoms, 49 k-points): 8 s on 4 vCPUs (Intel Xeon).", "Our DFT code, HSE06 single point with band energies (11 atoms, 147 k-points, bands at 2 k-points): 2.1 min on 16 vCPUs (Intel Xeon).", "Our DFT code, r²SCAN single point with band energies (11 atoms, 144 k-points, bands at 4 k-points): 9 s on 4 vCPUs (Intel Xeon).", "Our DFT code, r²SCAN DFPT Γ-point phonons, permittivity and Born charges with their ground state (11 atoms, 128 k-points, 512-point k-mesh for the field's response in a reduced basis, 1,536-point k-mesh for the sum of the electric susceptibility): 11 min on 16 vCPUs (AMD EPYC).", "pydefect, finite-size charge corrections, 15 runs: 2 to 5 s each on 4 vCPUs, summing to 41 s.", "Our DFT code, r²SCAN single point, 4 runs (99 atoms, 1 k-point): from 18 s to 74 s on 16 vCPUs (Intel Xeon), summing to 2.2 min.", "Our DFT code, r²SCAN single point with band energies (11 atoms, 144 k-points, bands at 19 k-points): 23 s on 16 vCPUs (Intel Xeon).", "Its runs, timed or not, include those on the perfect crystal, and any on an element, but not those behind its hull of competing phases."]}}